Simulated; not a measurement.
{"formula": "Al2CO", "space_group": "P-4m2", "property": "spin–orbit splittings at the band edges", "method": {"name": "r²SCAN with spin–orbit coupling", "program": "dft", "known_error": "In our tests on 11 semiconductors with no atom heavier than tellurium, r²SCAN's split-off energies were typically 5% under the measured ones (in Carrier and Wei, arXiv:cond-mat/0403409), while its gaps are usually too narrow, and its spin splittings have had only one test against measurement (Sakano et al., arXiv:1205.3005)."}, "notes": ["The bands, and so the gap, were made self-consistent with spin–orbit coupling, with no atom moved.", "The remaining notes are on the crystal's structure and ground state.", "The gap in r²SCAN is typically 20 to 30% too narrow, by our tests."], "structure": {"cell": {"a": 3.274, "c": 4.141}, "sites": [["Al", "2g", 0, 0.5, 0.2393], ["C", "1a", 0, 0, 0], ["O", "1c", 0.5, 0.5, 0.5]], "relaxed_in": "r²SCAN", "starting_structure": "a calculated one from the Open Quantum Materials Database"}, "values": {"r²SCAN_gap_without_the_coupling_eV": 1.42, "r²SCAN_gap_with_the_coupling_eV": 1.42, "valence_top_at": "R", "conduction_bottom_at": "Γ", "valence_spin_splitting_meV": 0, "valence_spin_splitting_coefficient_α_eV_Å": "under 0.05", "conduction_spin_splitting_meV": 0, "conduction_spin_splitting_coefficient_α_eV_Å": "under 0.05"}, "ground_state": {"method": "r²SCAN", "program": "dft", "energy_above_hull_meV_per_atom": 100, "magnetic_order": "none"}, "notes_on_the_results": {"notes": ["Without the coupling, neither edge is a threefold level that lies clear of the other bands, so no split-off energy is given.", "Spins at the valence edge: the band's two branches lie within 1 meV of each other. Near R they have no splitting that is linear in k, or one with a coefficient under 0.05 eV Å. The fit gives about 0.011, which is too small to be resolved here.", "Spins at the conduction edge: the band's two branches lie within 1 meV of each other. Near Γ they have no splitting that is linear in k, or one with a coefficient under 0.05 eV Å.", "The remaining notes are on the crystal's structure and ground state.", "Another structure of this formula, one from the Materials Project in space group Pna2_1, lies 19 meV per atom below the crystal."]}, "run_times": {"this_property": ["r²SCAN+SOC single point with band energies (4 atoms, 192 k-points, with a search for the band edges over many further k-points): 10 s on 4 vCPUs (AMD EPYC)."]}}